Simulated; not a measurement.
{"material": "Hf0.5Zr0.5O2 with Ge on 6.25% of the cation sites, as a (001) film at +2% biaxial strain", "series": ["Hf0.5Zr0.5O2 with 2 X on cation sites, in a cell of 32 formula units, as a (001) film at +2% strain: the element X changes", "Hf0.5Zr0.5O2 with 2 Ge on cation sites, in a cell of 32 formula units, as a (001) film: the strain changes", "Fluorite oxides with 2 Ge on cation sites, in a cell of 32 formula units, as a (001) film at +2% strain: the host changes", "Hf0.5Zr0.5O2 with n Ge on cation sites, in a cell of 32 formula units, as a (001) film at +2% strain: the number n changes"], "method": "Plane-wave PAW DFT in our DFT code, with static nuclei, in a neutral periodic cell of 32 formula units, Hf15Zr15Ge2O64. Structures were searched with the learned potential PET-MAD, which also proposed the steps, and relaxed on r²SCAN+rVV10's forces at the k-point (¼, ¼, ¼). Values in r²SCAN, PBEsol and LDA are each relaxed again in that functional, on its own lattice, and HSE06's are single points on the r²SCAN+rVV10 structures. Energies, gaps and charges are taken on four k-points that include Γ, after a search for lower electronic states, which also tries spin in the main method, and in the others if the gap is narrow. A gap is between the last filled and the first empty level there, a defect's included. The smooth cutoff is centred at 570 eV, or 510 eV in HSE06. The film is a bulk cell with no surfaces, whose plane is held at this strain from the same composition's stress-free polar phase (positive is tensile). It can stretch and shear out of that plane. The polar phase's long axis is a, its polar and spacer layers alternate along b, and its polar axis is c. Space groups are those of the pure oxides. Each phase was tested for a plateau by relaxing its atoms further, towards 0.001 eV/Å, and then its cell if they moved, and any fall of over 0.5 meV per formula unit was kept. The cations are in one fixed quasi-random arrangement. Coordinations are Hoppe's effective ones, with their weighted bond lengths. The search for the tetragonal phase leans against forms in which Hf and Zr lose their eighth bond, and of two searches for a sevenfold phase, one that keeps it whole is preferred to one that half collapses. Each rival phase is clamped to the same plane, in the lowest of the orientations that fit it best. The polar phase has the film's named orientation, and is listed again in its own lowest one, which is the fair match for its rivals. Lattices are in the first one's axes. The orientations that are tried follow the pure phase's shape and symmetry, so with dopants or vacancies an untried one can lie lower. The other methods keep the main one's orientations, which needn't be their lowest, as the functionals differ in how far they favour a denser one. A phase that wasn't found may last in an orientation that fits less well. Two cells' levels are lined up by the mean electrostatic potential at their O atoms. There is no vibrational, surface or interface energy.", "known_errors": ["The checks against measurements give mean differences, for r²SCAN+rVV10 unless another method is named. Our marks were set beforehand. A value's is in brackets, and changes between compositions or stresses have to be within 50% of their size, with 80% going the right way.", "The polar phase's lattice constants, against measured ones of HfO2 with Ce, Y or Zr and of ZrO2: 0.6% off on 16 values (mark 1%). This met our marks.", "The HSE06 gap, against a film of Hf0.5Zr0.5O2: 6% too high on 1 value (mark 10%). This met our marks.", "The tetragonal phase's energy over the monoclinic's at 0 K, against the heats of that change in hot HfO2 and ZrO2: 28% too high on 2 values (mark 30%); the change is 98% off. This missed our marks.", "Whether the dopants with which one lab found a high remanent polarisation (Y, La, Sr, Ba, Nd, Sm and Er) favour polar over monoclinic HfO2, at 6.25%, more than those with a low one (Al, Ga, In, Mg, Co and Ni): 42 of 42 pairs go the right way. This met our marks. The order within either group wasn't tested.", "Which way HfO2's phases move with more Y, Sr, Ba, Mg or Ce, against experiment: 5 of 6 go the right way. This met our marks. The wrong one is Mg's.", "Other dopants weren't checked, nor the effects of vacancies or strain.", "VASP's r²SCAN+rVV10 differs by 6% on 23 energies (of 36 meV per formula unit on average).", "In undoped crystals, on 33 energies (of 47 meV per formula unit on average), the differences from the RPA are 6% for r²SCAN+rVV10, 33% for r²SCAN, 13% for PBEsol, 35% for LDA and 50% for HSE06.", "A doped cell's stress-free phases are searched twice, the second time harder. So a lower form may remain.", "Another quasi-random arrangement of the dopants changed 84 energies between phases by 24% on average, and 28 meV per formula unit at most."], "doubts": ["Some of these results are doubtful; see the notes after them."], "energy_over_the_polar_phase_meV_per_formula_unit": {"monoclinic (P2₁/c)": {"r²SCAN+rVV10": -61.3, "PBEsol": -76.9, "LDA": -69.4, "HSE06": -81.8, "methods_agree_on_the_sign": "yes among these, but the polar phase isn't kept in r²SCAN"}, "antipolar orthorhombic (Pbca)": {"r²SCAN+rVV10": 29.0, "PBEsol": 26.0, "LDA": 15.1, "HSE06": 47.7, "methods_agree_on_the_sign": "yes among these, but the polar phase isn't kept in r²SCAN"}, "tetragonal (P4₂/nmc)": {"r²SCAN+rVV10": -6.7, "PBEsol": -10.4, "LDA": -7.3, "HSE06": -14.0, "methods_agree_on_the_sign": "yes among these, but the polar phase isn't kept in r²SCAN"}, "best-oriented polar": {"r²SCAN+rVV10": -13.2, "PBEsol": -11.7, "LDA": -11.2, "HSE06": -13.2, "methods_agree_on_the_sign": "yes among these, but the polar phase isn't kept in r²SCAN"}}, "lowest_of_these": {"r²SCAN+rVV10": "monoclinic", "PBEsol": "monoclinic", "LDA": "monoclinic", "HSE06": "monoclinic"}, "changes": {"from": "Hf0.5Zr0.5O2 with Ge on 6.25% of the cation sites, as a (001) film at 0% biaxial strain", "the monoclinic (P2₁/c) phase's energy over that of the polar phase in the film's named orientation, in meV per formula unit": {"r²SCAN+rVV10": -45.9, "PBEsol": -42.5, "LDA": -41.5, "HSE06": -47.4, "methods_agree_on_the_sign": "yes among these, but the polar phase isn't kept in r²SCAN"}, "the antipolar orthorhombic (Pbca) phase's energy over that of the polar phase in the film's named orientation, in meV per formula unit": {"r²SCAN+rVV10": 13.1, "PBEsol": 11.7, "LDA": 8.3, "HSE06": 18.0, "methods_agree_on_the_sign": "yes among these, but the polar phase isn't kept in r²SCAN"}, "the tetragonal (P4₂/nmc) phase's energy over that of the polar phase in the film's named orientation, in meV per formula unit": {"r²SCAN+rVV10": -11.5, "PBEsol": -17.6, "LDA": -10.6, "HSE06": -15.3, "methods_agree_on_the_sign": "yes among these, but the polar phase isn't kept in r²SCAN", "note": "In the other case the tetragonal cell has lost many of its eighth bonds."}, "the best-oriented polar phase's energy over that of the polar phase in the film's named orientation, in meV per formula unit": {"r²SCAN+rVV10": -13.2, "PBEsol": -11.7, "LDA": -11.2, "HSE06": -13.2, "methods_agree_on_the_sign": "yes among these, but the polar phase isn't kept in r²SCAN"}, "the polar phase's gap, in eV": {"r²SCAN+rVV10": 0.08, "PBEsol": 0.1, "LDA": 0.1, "HSE06": 0.08, "methods_agree_on_the_sign": "yes among these, but the polar phase isn't kept in r²SCAN"}, "the polar phase's last filled and first empty levels, in eV": {"HSE06": [-0.05, 0.03]}}, "phases": {"polar orthorhombic (Pca2₁)": {"search": "PET-MAD relaxed 17 starts, of which 15 kept this phase, and r²SCAN+rVV10 refined 3.", "r²SCAN+rVV10": {"a_b_c_A": [5.383, 5.118, 4.997], "angles_deg": [90.4, 89.8, 90.0], "volume_per_cation_site_A3": 34.42, "by_element": {"Ge": {"coordination": 5.3, "bond_A": 1.908, "bader_charge_e": 2.51}, "Hf": {"coordination": 6.2, "bond_A": 2.12, "bader_charge_e": 2.73}, "Zr": {"coordination": 6.4, "bond_A": 2.144, "bader_charge_e": 2.69}, "O": {"coordination": 3.1, "bond_A": 2.113, "bader_charge_e": -1.35}}, "mean_anion_shifts_from_fluorite_A": {"tetragonal_along_a": 0.416, "polar_along_c": 0.207, "antipolar_along_c": 0.262}, "mean_stress_in_the_plane_GPa": 7.1, "rms_shift_from_the_pure_phase_A": 0.18}, "PBEsol": {"a_b_c_A": [5.372, 5.115, 4.988], "angles_deg": [90.5, 89.7, 90.0]}, "LDA": {"a_b_c_A": [5.318, 5.076, 4.941], "angles_deg": [90.5, 89.8, 90.0]}, "gap_eV": {"r²SCAN+rVV10": 4.48, "PBEsol": 3.83, "LDA": 3.84, "HSE06": 5.63}}, "monoclinic (P2₁/c)": {"search": "PET-MAD relaxed 18 starts, of which 18 kept this phase, and r²SCAN+rVV10 refined 2.", "r²SCAN+rVV10": {"a_b_c_A": [5.383, 5.118, 5.098], "angles_deg": [89.9, 98.8, 90.0], "volume_per_cation_site_A3": 34.7, "by_element": {"Ge": {"coordination": 5.5, "bond_A": 1.918, "bader_charge_e": 2.52}, "Hf": {"coordination": 6.5, "bond_A": 2.121, "bader_charge_e": 2.72}, "Zr": {"coordination": 6.5, "bond_A": 2.13, "bader_charge_e": 2.69}, "O": {"coordination": 3.3, "bond_A": 2.111, "bader_charge_e": -1.35}}, "mean_stress_in_the_plane_GPa": 1.4}, "r²SCAN": {"a_b_c_A": [5.408, 5.129, 5.11], "angles_deg": [89.9, 98.9, 90.0]}, "PBEsol": {"a_b_c_A": [5.372, 5.115, 5.097], "angles_deg": [89.9, 99.1, 90.0]}, "LDA": {"a_b_c_A": [5.318, 5.076, 5.057], "angles_deg": [89.9, 99.2, 90.0]}, "gap_eV": {"r²SCAN+rVV10": 4.2, "r²SCAN": 4.22, "PBEsol": 3.54, "LDA": 3.53, "HSE06": 5.32}, "last_filled_and_first_empty_levels'_shifts_from_the_polar_phase_eV": {"HSE06": [0.05, -0.26]}}, "antipolar orthorhombic (Pbca)": {"search": "PET-MAD relaxed 26 starts, of which 26 kept this phase, and r²SCAN+rVV10 refined 4.", "r²SCAN+rVV10": {"a_b_c_A": [5.383, 5.118, 4.91], "angles_deg": [90.4, 89.7, 90.0], "volume_per_cation_site_A3": 33.82, "by_element": {"Ge": {"coordination": 5.1, "bond_A": 1.922, "bader_charge_e": 2.46}, "Hf": {"coordination": 6.8, "bond_A": 2.149, "bader_charge_e": 2.73}, "Zr": {"coordination": 6.7, "bond_A": 2.16, "bader_charge_e": 2.69}, "O": {"coordination": 3.3, "bond_A": 2.133, "bader_charge_e": -1.35}}, "mean_stress_in_the_plane_GPa": 9.0}, "r²SCAN": {"a_b_c_A": [5.408, 5.129, 4.928], "angles_deg": [90.5, 89.8, 90.0]}, "PBEsol": {"a_b_c_A": [5.372, 5.115, 4.906], "angles_deg": [90.3, 89.7, 90.0]}, "LDA": {"a_b_c_A": [5.318, 5.076, 4.866], "angles_deg": [90.3, 89.8, 90.0]}, "gap_eV": {"r²SCAN+rVV10": 3.74, "r²SCAN": 3.77, "PBEsol": 3.1, "LDA": 3.12, "HSE06": 4.88}, "last_filled_and_first_empty_levels'_shifts_from_the_polar_phase_eV": {"HSE06": [0.19, -0.55]}}, "tetragonal (P4₂/nmc)": {"search": "PET-MAD relaxed 17 starts, of which 13 kept this phase, and r²SCAN+rVV10 refined 2.", "r²SCAN+rVV10": {"a_b_c_A": [5.383, 5.118, 5.024], "angles_deg": [90.0, 84.6, 90.0], "volume_per_cation_site_A3": 34.45, "by_element": {"Ge": {"coordination": 4.0, "bond_A": 1.79, "bader_charge_e": 2.5}, "Hf": {"coordination": 6.1, "bond_A": 2.117, "bader_charge_e": 2.73}, "Zr": {"coordination": 6.3, "bond_A": 2.137, "bader_charge_e": 2.69}, "O": {"coordination": 3.0, "bond_A": 2.096, "bader_charge_e": -1.35}}, "mean_stress_in_the_plane_GPa": 4.7, "rms_shift_from_the_pure_phase_A": 0.29, "share_of_Hf_and_Zr_with_eight_bonds_of_those_that_vacancies_allow": 0.07}, "r²SCAN": {"a_b_c_A": [5.408, 5.129, 5.055], "angles_deg": [90.0, 83.5, 90.0]}, "PBEsol": {"a_b_c_A": [5.372, 5.115, 5.036], "angles_deg": [90.0, 83.5, 90.0]}, "LDA": {"a_b_c_A": [5.318, 5.076, 4.979], "angles_deg": [90.1, 84.3, 90.0]}, "gap_eV": {"r²SCAN+rVV10": 4.67, "r²SCAN": 4.65, "PBEsol": 4.09, "LDA": 4.12, "HSE06": 5.84}, "last_filled_and_first_empty_levels'_shifts_from_the_polar_phase_eV": {"HSE06": [-0.05, 0.17]}}, "best-oriented polar": {"search": "PET-MAD relaxed 18 starts, of which 18 kept this phase, and r²SCAN+rVV10 refined 2.", "r²SCAN+rVV10": {"a_b_c_A": [5.383, 5.118, 4.967], "angles_deg": [90.5, 90.0, 90.0], "volume_per_cation_site_A3": 34.21, "by_element": {"Ge": {"coordination": 5.6, "bond_A": 1.92, "bader_charge_e": 2.52}, "Hf": {"coordination": 6.2, "bond_A": 2.116, "bader_charge_e": 2.73}, "Zr": {"coordination": 6.4, "bond_A": 2.14, "bader_charge_e": 2.69}, "O": {"coordination": 3.1, "bond_A": 2.11, "bader_charge_e": -1.35}}, "mean_stress_in_the_plane_GPa": 4.7}, "r²SCAN": {"a_b_c_A": [5.408, 5.129, 4.984], "angles_deg": [90.4, 90.0, 90.0]}, "PBEsol": {"a_b_c_A": [5.372, 5.115, 4.961], "angles_deg": [90.6, 90.0, 90.0]}, "LDA": {"a_b_c_A": [5.318, 5.076, 4.916], "angles_deg": [90.6, 90.0, 90.0]}, "gap_eV": {"r²SCAN+rVV10": 4.47, "r²SCAN": 4.52, "PBEsol": 3.82, "LDA": 3.79, "HSE06": 5.62}, "last_filled_and_first_empty_levels'_shifts_from_the_polar_phase_eV": {"HSE06": [-0.02, -0.03]}}, "non-polar orthorhombic (Pbcn)": {"not_found": "It wasn't found without stress, so it wasn't tried as a film."}}, "r²SCAN+rVV10_structure_of_the_polar_phase": {"cell_A": [[10.767, 0.0, 0.0], [0.0, 10.236, 0.0], [0.038, -0.072, 9.993]], "fractional_positions": {"Ge": "0.0273 0.9899 0.0059; 0.2214 0.4978 0.2644", "Hf": "0.0177 0.0089 0.4998; 0.9789 0.2376 0.7519; 0.0090 0.5032 0.5012; 0.9827 0.7487 0.2583; 0.2640 0.2415 0.5021; 0.2599 0.7377 0.4903; 0.4904 0.2523 0.2544; 0.4787 0.2458 0.7506; 0.5247 0.5119 0.9956; 0.5184 0.5020 0.5001; 0.4873 0.7443 0.2499; 0.7252 0.0090 0.7485; 0.7646 0.2472 0.9971; 0.7679 0.2402 0.4952; 0.7681 0.7504 0.9989", "Zr": "0.9894 0.2339 0.2396; 0.0224 0.5057 0.0038; 0.9855 0.7466 0.7511; 0.2385 0.0088 0.2478; 0.2300 0.0033 0.7573; 0.2693 0.2603 0.0137; 0.2311 0.5076 0.7426; 0.2714 0.7363 0.0007; 0.5086 0.0072 0.0009; 0.5116 0.0094 0.4965; 0.4798 0.7419 0.7410; 0.7355 0.0066 0.2426; 0.7416 0.5051 0.2492; 0.7385 0.5106 0.7470; 0.7606 0.7482 0.5021", "O": "0.1471 0.1397 0.1230; 0.1127 0.1421 0.3768; 0.1392 0.1421 0.6306; 0.0746 0.1084 0.8754; 0.0802 0.3996 0.1772; 0.1832 0.4087 0.4224; 0.0666 0.4029 0.6694; 0.1790 0.3999 0.9139; 0.1714 0.6134 0.1285; 0.1024 0.6335 0.3710; 0.1353 0.6417 0.6216; 0.1108 0.6427 0.8791; 0.0684 0.9033 0.1647; 0.1741 0.8990 0.4130; 0.0671 0.9049 0.6679; 0.1769 0.9028 0.9316; 0.3969 0.1259 0.1282; 0.3598 0.1091 0.3762; 0.3878 0.1100 0.6261; 0.3417 0.1233 0.8778; 0.3218 0.3692 0.1856; 0.4315 0.3402 0.4304; 0.3181 0.3457 0.6721; 0.4332 0.3503 0.9268; 0.4186 0.6361 0.1015; 0.3428 0.6055 0.3481; 0.3859 0.6095 0.6069; 0.3604 0.6083 0.8624; 0.3251 0.8536 0.1679; 0.4250 0.8401 0.4235; 0.3113 0.8417 0.6679; 0.4242 0.8533 0.9094; 0.6466 0.1412 0.1195; 0.6110 0.1418 0.3698; 0.6375 0.1432 0.6200; 0.5914 0.1346 0.8700; 0.5754 0.4062 0.1700; 0.6797 0.4018 0.4213; 0.5672 0.4082 0.6760; 0.6852 0.4078 0.9198; 0.6584 0.6358 0.1203; 0.6040 0.6359 0.3705; 0.6377 0.6382 0.6201; 0.6109 0.6470 0.8704; 0.5700 0.9050 0.1715; 0.6772 0.9070 0.4199; 0.5663 0.9044 0.6675; 0.6795 0.9097 0.9254; 0.9052 0.0977 0.0987; 0.8623 0.1101 0.3609; 0.8893 0.1100 0.6130; 0.8312 0.1368 0.8498; 0.8278 0.3406 0.1703; 0.9299 0.3445 0.4164; 0.8206 0.3486 0.6647; 0.9337 0.3483 0.9234; 0.9067 0.6133 0.1282; 0.8554 0.6142 0.3769; 0.8891 0.6120 0.6252; 0.8607 0.6190 0.8759; 0.8193 0.8406 0.1783; 0.9270 0.8489 0.4267; 0.8159 0.8453 0.6785; 0.9328 0.8615 0.9281"}}, "notes_on_the_results": {"doubts": ["In r²SCAN, the polar phase relaxed to a structure nearer to the monoclinic phase. It ended 0.16 Å rms from the pure monoclinic phase, with 0 atoms over 0.7 Å from its sites, and 23% of the way to the Pbcn phase.", "The cell that is listed as tetragonal is so only on average. It has distorted with the cell's own period, and only 7% of the Hf and Zr that could have eight bonds keep them. An undistorted tetragonal phase would lie higher."]}, "run_times": ["one phase's search with PET-MAD, and its r²SCAN+rVV10 relaxations in our DFT code, 5 runs (96 atoms): 207 to 347 s each on 4 vCPUs (AMD EPYC).", "one phase's search with PET-MAD, and its r²SCAN+rVV10 relaxations in our DFT code, 5 runs (96 atoms): 261 to 378 s each on 8 vCPUs (AMD EPYC).", "tighter r²SCAN+rVV10 relaxations of the phases in our DFT code, 6 runs (96 atoms): 62 to 365 s each on 8 vCPUs (AMD EPYC, Intel Xeon).", "one phase's r²SCAN+rVV10 relaxations in our DFT code as a clamped film, with starts and steps from PET-MAD, 5 runs (96 atoms): 209 to 491 s each on 8 vCPUs (AMD EPYC).", "r²SCAN+rVV10 single points in our DFT code, with a search for lower electronic states and Bader charges (96 atoms): 8,653 s on 8 vCPUs (Intel Xeon).", "the phases, bands and saddle relaxed again in r²SCAN, in our DFT code, with steps from PET-MAD (96 atoms): 551 s on 8 vCPUs (AMD EPYC).", "tighter r²SCAN relaxations of the phases in our DFT code (96 atoms): 218 s on 8 vCPUs (Intel Xeon).", "r²SCAN single points in our DFT code, with a search for lower electronic states (96 atoms): 523 s on 8 vCPUs (Intel Xeon).", "the phases, bands and saddle relaxed again in PBEsol, in our DFT code, with steps from PET-MAD (96 atoms): 2,567 s on 8 vCPUs (Intel Xeon).", "tighter PBEsol relaxations of the phases in our DFT code (96 atoms): 336 s on 8 vCPUs (Intel Xeon).", "PBEsol single points in our DFT code, with a search for lower electronic states (96 atoms): 187 s on 8 vCPUs (AMD EPYC).", "the phases, bands and saddle relaxed again in LDA, in our DFT code, with steps from PET-MAD (96 atoms): 2,216 s on 8 vCPUs (Intel Xeon).", "tighter LDA relaxations of the phases in our DFT code (96 atoms): 492 s on 8 vCPUs (Intel Xeon).", "LDA single points in our DFT code, with a search for lower electronic states (96 atoms): 233 s on 8 vCPUs (Intel Xeon).", "HSE06 single points in our DFT code, with a search for lower electronic states (96 atoms): 2,298 s on 16 vCPUs (AMD EPYC).", "HSE06 single points in our DFT code, with a search for lower electronic states, 3 runs (96 atoms): 18 to 46 s each on one H100."]}